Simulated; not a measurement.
{"formula": "Yb2Ti2O7", "space_group": "Fd-3m", "property": "band gap and magnetic moments under pressure", "method": {"name": "r²SCAN, from cells of slightly less and more volume with the shape and atoms relaxed, at 0 K", "program": "dft", "known_error": "In our tests of r²SCAN on nine mostly stiff crystals without moments, the gap's dE/d ln V was on average 1.0 eV from the measured one and its dE/dP 7 meV per GPa, though a soft crystal's error per GPa can be many times that, and those tests say nothing of a magnet's slopes."}, "notes": ["The slopes leave out spin–orbit coupling, which can change them.", "The remaining notes are on the crystal's structure and ground state.", "r²SCAN binds trivalent Yb too weakly, by about 0.6 eV for each Yb atom beyond its usual error, and divalent YbCl₂ by 0.4, in our tests against measurement. It also puts Yb's filled 4f levels too high, which narrows the gap of a compound of divalent Yb or closes it.", "Beside the open 4f shell of trivalent Ce, Eu or Yb, the gap in r²SCAN usually opens at the 4f levels, and was 4 to 8 times too narrow in our tests on five oxides.", "With spin–orbit coupling a gap in r²SCAN is usually too narrow, so it needn't be nearer the real one than the gap without.", "r²SCAN can choose the wrong magnetic order, or give one to a crystal that really has none."], "caution": "The crystal's structure or ground state is in some doubt; see the notes after the results.", "structure": {"origin_choice": 2, "cell": {"a": 10.016}, "sites": [["Yb", "16c", 0, 0, 0], ["Ti", "16d", 0.5, 0.5, 0.5], ["O", "8a", 0.125, 0.125, 0.125], ["O", "48f", 0.4185, 0.125, 0.125]], "relaxed_in": "r²SCAN", "starting_structure": "a measured one from the Crystallography Open Database"}, "values": {"gap_slope_with_pressure_meV_per_GPa": 9.4, "gap_slope_with_log_volume_eV": -1.91, "least_direct_gap_slope_with_log_volume_eV": -1.91, "log_moment_slope_with_log_volume": 0.07, "hydrostatic_bulk_modulus_GPa": 204}, "measured": ["Measured: bulk modulus 219 GPa (high-pressure X-ray diffraction)."], "ground_state": {"method": "r²SCAN", "program": "dft", "energy_above_hull_meV_per_atom": 0, "band_gap_eV": 0.67, "band_gap_with_spin_orbit_eV": 0.57, "magnetic_order": "ferromagnetic", "kind_of_order_is_decided_in_this_method": false}, "notes_on_the_results": {"notes": ["With 2% less and more volume (steps of 0.02 in ln V), and the shape and atoms relaxed, in the same magnetic order, the pressure changes by +4.25 and −3.89 GPa, which is a bulk modulus of 204 GPa.", "The r²SCAN gap changes by +36 meV when squeezed and by −40 meV when stretched, so dE/d ln V is −1.91 eV and dE/dP is 9.4 meV per GPa.", "The gap stays direct, so the least direct gap has nearly the same slope.", "The integral of the spin density's size, which is 0.19 μB per atom, changes by −0.12% when squeezed and by +0.15% when stretched, so d ln m/d ln V is 0.07. The net moment doesn't change.", "The remaining notes are on the crystal's structure and ground state.", "The magnetic order is undecided, since the lowest states are too close to rank with confidence.", "The gap depends on the order: in r²SCAN and on the same k-points, another state, with opposed spins and no net moment, has a gap that is 0.08 eV wider."]}, "run_times": {"this_property": ["r²SCAN relaxation in a fixed cell, 3 runs (22 atoms, 6×6×6 k-mesh, spin-polarised): from 45 s (2 steps) to 60 s (3 steps) on 16 vCPUs (AMD EPYC), summing to 2.7 min.", "r²SCAN single point with band energies, 3 runs (22 atoms, 6×6×6 k-mesh, bands at 8 k-points, spin-polarised): 27 s each on 16 vCPUs (AMD EPYC), summing to 81 s.", "Together these used 65 vCPU-minutes."]}}